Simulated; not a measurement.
{"formula": "Ba2MnO3", "space_group": "C2/c", "property": "spontaneous polarisation and its reversal", "method": {"name": "the symmetry of the structure as r²SCAN+U (U = 1.7 eV on Mn) relaxed it, within 0.03 Å", "program": "dft", "known_error": "A shallow polar well can be lost in this method, as that of SbSI, a real ferroelectric, was in our tests."}, "notes": ["The remaining notes are on the crystal's structure and ground state.", "A measured crystal that otherwise matches it is reported with a distortion to a lower symmetry, which the calculated one lacks.", "In our tests on oxides of divalent Mn or Ni, the gap in r²SCAN with a U was mostly too narrow, by up to 1.8 eV.", "r²SCAN+U can choose the wrong magnetic order, or give one to a crystal that really has none."], "structure": {"cell": {"a": 5.824, "b": 11.602, "c": 12.697, "beta": 93.76}, "sites": [["Ba", "8f", 0.2291, 0.2056, 0.3498], ["Ba", "8f", 0.2354, 0.1051, 0.9263], ["Mn", "8f", 0.2155, 0.4968, 0.8322], ["O", "4e", 0, 0.0051, 0.25], ["O", "4e", 0, 0.3928, 0.25], ["O", "8f", 0.1842, 0.3269, 0.8683], ["O", "8f", 0.2276, 0.0978, 0.5357]], "relaxed_in": "r²SCAN+U (U = 1.7 eV on Mn)", "starting_structure": "a measured one from the Crystallography Open Database"}, "values": {"spontaneous_polarisation_μC_per_cm2": 0}, "ground_state": {"method": "r²SCAN+U", "program": "dft", "energy_above_hull_meV_per_atom": 0, "magnetic_order": "antiferromagnetic"}, "notes_on_the_results": {"notes": ["The polar starting structure relaxes into one that isn't polar, and so has nothing to reverse.", "The remaining notes are on the crystal's structure and ground state.", "The crystal's relaxation began in space group Cc with 24 atoms in the primitive cell, and ended within 0.03 Å of the higher symmetry of space group C2/c."]}}